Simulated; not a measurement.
{"formula": "Rb2TcI4Br2", "space_group": "I4/mmm", "property": "orbital make-up of the electronic states", "method": {"name": "r²SCAN+rVV10, with Löwdin's projections of the states", "program": "our DFT code", "known_error": "In our tests on 61 crystals, our DFT code and VASP agreed within 0.05 eV on a centre and 1 point on a share nine times in ten, but another choice of orbitals often changes a share by 10 to 60% of itself, and typically moves a centre by 0.1 eV, or by 0.3 for an early metal's d and 0.7 for a metal's p."}, "notes": ["Our DFT code projects the states on free atoms' orbitals, made orthogonal by Löwdin's method, and our own script averages over energy, so counts and shares are approximate.", "A shell's centre is the mean energy of the middle 80% of its filled states, over all its element's atoms, and its marks are the means around their 10% and 90% points. Its count includes its share of the bonds, so a formally empty shell has one too.", "Energies are from the valence-band top, and states are counted down to −12 eV, or −17 for Rb 4p, I 5p and Br 4p. A shell may have gaps between its marks, so its centre is a mean and needn't be a level. Weight in a distant band can pull a mark far out, and the centre too.", "The shares of the highest filled and the lowest empty state are means over any states that are degenerate with them. Those within 0.3 eV can differ, since a flatter band nearby can outweigh that state.", "The rest of the states lies in shells that aren't named, such as most elements' outer s, or in no orbital, as between the atoms. Most metals' empty p shells aren't projected on, so their neighbours' counts and shares take in part of that weight.", "These states are calculated without spin–orbit coupling, which would split Br 4p, I 5p and Rb 4p.", "The remaining notes are on the crystal's structure and ground state.", "Without a U, the gap in r²SCAN+rVV10 of a compound with moments on an open d shell can be several times too narrow.", "With spin–orbit coupling a gap in r²SCAN+rVV10 is usually too narrow, so it needn't be nearer the real one than the gap without.", "r²SCAN+rVV10 can choose the wrong magnetic order, or give one to a crystal that really has none."], "values": {"filled_shells": {"Rb 4p": {"electrons_per_atom": 6.0, "centre_eV": -10.26, "lower_mark_eV": -10.3, "upper_mark_eV": -10.2}, "Tc 4d": {"electrons_per_atom": 5.5, "centre_eV": -3.02, "lower_mark_eV": -4.1, "upper_mark_eV": -0.9}, "I 5p": {"electrons_per_atom": 5.4, "centre_eV": -1.72, "lower_mark_eV": -3.6, "upper_mark_eV": -0.5}, "Br 4p": {"electrons_per_atom": 5.4, "centre_eV": -2.28, "lower_mark_eV": -4.1, "upper_mark_eV": -0.7}}, "shares_within_0.3_eV_of_the_valence_band_top_percent": {"I 5p": 98, "Br 4p": 1, "the rest": 1}, "shares_within_0.3_eV_of_the_conduction_band_bottom_percent": {"Tc 4d": 78, "I 5p": 11, "Br 4p": 7, "the rest": 3}, "shares_of_the_highest_filled_state_percent": {"I 5p": 100}, "shares_of_the_lowest_empty_state_percent": {"Tc 4d": 82, "Br 4p": 10, "I 5p": 3, "the rest": 5}}, "structure": {"cell": {"a": 7.909, "c": 10.614}, "sites": [["Rb", "4d", 0, 0.5, 0.25], ["Tc", "2a", 0, 0, 0], ["I", "8h", 0.2452, 0.2452, 0], ["Br", "4e", 0, 0, 0.2367]], "relaxed_in": "r²SCAN+rVV10", "starting_structure": "a calculated one, made by putting other elements into a structure from the Materials Project or the Crystallography Open Database and relaxing it with the learned potential PET-OMat"}, "ground_state": {"method": "r²SCAN+rVV10", "program": "our DFT code", "energy_above_hull_meV_per_atom": 7, "magnetic_order": "antiferromagnetic"}, "notes_on_the_results": {"notes": ["The highest energy at which Rb 4p holds most of the states is −10.15 eV, and the next band begins 5.45 eV above that."]}, "run_times": {"this_property": ["Our DFT code, r²SCAN+rVV10 single point with density of states (18 atoms, 48 k-points, 320-point k-mesh for the density of states, spin-polarised): 1.9 min on 16 vCPUs (Intel Xeon)."]}}